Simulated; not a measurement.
{"formula": "Ba3GeS5", "space_group": "I4/mcm", "property": "refractive index and optical absorption", "method": {"name": "r²SCAN+rVV10 by independent particles, moved to HSE06's gap, without excitons, local fields, phonons or spin–orbit coupling", "program": "dft", "known_error": "In our tests on 54 crystals with direct gaps over 1.2 eV, it missed the refractive index measured below the gap by 3% on average, while Abbe numbers were about a quarter too high, and absorption near the edge was often only half the measured."}, "notes": ["The onsets share the error of HSE06's gap. In our tests on 150 semiconductors to which it gave 1 to 4 eV, HSE06 missed the measured gap by 0.3 eV on average, and was up to about 1 eV too narrow in ionic ones.", "Coordinates of k are in the reciprocal axes of the conventional cell.", "The remaining notes are on the crystal's structure and ground state.", "The gap in r²SCAN+rVV10 is typically 20 to 30% too narrow, by our tests."], "structure": {"cell": {"a": 8.416, "c": 13.759}, "sites": [["Ba", "4a", 0, 0, 0.25], ["Ba", "8h", 0.1638, 0.6638, 0], ["Ge", "4b", 0, 0.5, 0.25], ["S", "4c", 0, 0, 0], ["S", "16l", 0.1453, 0.6453, 0.3482]], "relaxed_in": "r²SCAN+rVV10", "starting_structure": "a calculated one from the Alexandria database"}, "values": {"refractive_index_at_long_wavelengths": 2.25, "electronic_permittivity": 5.06, "refractive_index_at_589_nm": 2.35, "refractive_index_at_589_nm_by_polarisation": {"across c": 2.34, "along c": 2.36}, "birefringence_at_long_wavelengths": 0.019, "birefringence_at_589_nm": 0.022, "abbe_number": null, "onset_of_direct_absorption_at_1_per_μm_eV": 3.41, "onset_above_band_gap_eV": 0.67, "onset_of_direct_absorption_at_10_per_μm_eV": 3.83, "direct_absorption_at_589_nm_per_μm": 0, "efficiency_of_an_ideal_solar_cell_0.5_μm_thick_by_direct_absorption_percent": 2.0}, "ground_state": {"method": "r²SCAN+rVV10", "program": "dft", "energy_above_hull_meV_per_atom": 18, "magnetic_order": "none"}, "notes_on_the_results": {"notes": ["Every transition is moved up by 0.64 eV, which makes the least direct gap 2.74 eV, as in HSE06. That is also its band gap.", "The transition across r²SCAN+rVV10's least direct gap, at the zone-boundary point k = (0, 0, 1), is forbidden or nearly so: its Kane energy 2|p|²/m is under 0.01 eV. The first transition at that point whose mean Kane energy is 1 eV or more lies 1.78 eV higher.", "Direct absorption that is under 1 per μm, but can still matter in a thick piece, begins at the least direct gap of 2.74 eV.", "Some polarisation reaches 1 per μm at 3.27 eV, and at 3.50 eV all of them do, a spread of 0.23 eV. By axis, it is first reached at 3.27 eV across c and 3.50 eV along c.", "Up to 10 eV, the mean ε₂, smoothed by 0.1 eV, has peaks of 1.4 at 4.0 eV and 11 at 7.4 eV.", "The mean index rises by 0.0787 from 656 to 486 nm, for an Abbe number of 17.1, which doesn't count, since the crystal absorbs at or near those wavelengths.", "Sunlight (AM1.5G) offers 3.6 mA/cm² above the band gap of 2.74 eV, of which a film 500 nm thick on a mirror, with no reflection at its front, absorbs 0.9. With only the radiative loss of a perfect absorber with that gap, a film's efficiency would be 2.0%.", "The remaining notes are on the crystal's structure and ground state.", "The crystal lies 18 meV per atom above another structure of this formula, a measured one (COD 1562237) in space group Pnma."]}, "run_times": {"this_property": ["HSE06 single point with band energies (18 atoms, 3×3×3 k-mesh, bands at 5 k-points): 32 s on 16 vCPUs (AMD EPYC).", "r²SCAN+rVV10 single point with independent-particle optics (18 atoms, 32 k-points, 192 bands, k·p interpolation between the k-points): 97 s on 4 vCPUs (AMD EPYC).", "r²SCAN+rVV10 single point with independent-particle optics (18 atoms, 32 k-points, 1 k-point for the optics, 63 empty bands): 37 s on 4 vCPUs (AMD EPYC).", "Together these used 17 vCPU-minutes."]}}